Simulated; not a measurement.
{"formula": "Na2SnTeO6", "space_group": "P2_1/c", "property": "electronic permittivity and Born charges", "method": {"name": "HSE06 perturbation theory, with the ions held, on the structure from r²SCAN", "program": "dft", "known_error": "In our tests of HSE06 on 19 crystals without moments, the electronic permittivity was typically 2% from the measured one, and at worst 35% too low."}, "notes": ["The indices and the reflectance, at normal incidence, hold well below the gap and above the vibrations, and the polarisability is by Clausius and Mossotti's relation. A single permittivity is a mean over directions, and the single index and the reflectance follow from the mean electronic permittivity. The principal indices are listed lowest first, and the birefringence is their spread.", "Tensors have x along a and y in the plane of a and b, and a Born tensor is that of the atom at its site's listed position, with a row for each direction of the field. An element's sites are numbered in the structure's order.", "The structure's stability wasn't tested in HSE06.", "The values leave out spin–orbit coupling.", "The remaining notes are on the crystal's structure and ground state.", "A real form can lie above another if it is made at high pressure or temperature. DFT can also misrank two forms, as r²SCAN puts rutile above anatase, and hcp Co above bcc.", "The gap of an oxide of Zn, Cd, In or tetravalent Sn in r²SCAN is often half the real one."], "values": {"electronic_permittivity": 3.66, "refractive_index": 1.91, "principal_refractive_indices": [1.907, 1.913, 1.917], "birefringence": 0.01, "reflectance_below_the_gap": 0.098, "electronic_polarisability_Å3_per_formula_unit": 12.8, "electronic_permittivity_tensor": [[3.64, 0, 0], [0, 3.68, 0], [0, 0, 3.66]], "born_charges_e": [{"site": "Na", "mean": 1.09, "tensor": [[1.08, 0.03, 0.01], [0.08, 1.08, 0.01], [-0.01, 0.02, 1.1]]}, {"site": "Sn", "mean": 4.68, "tensor": [[4.65, 0.42, -0.63], [-0.51, 4.71, -0.05], [0.61, 0.15, 4.68]]}, {"site": "Te", "mean": 5.48, "tensor": [[5.45, 0.53, 0.84], [-0.72, 5.52, 0.08], [-0.81, -0.18, 5.48]]}, {"site": "O1", "mean": -2.06, "tensor": [[-2.39, 0.91, -0.09], [1.0, -2.37, 0.02], [-0.05, 0.01, -1.43]]}, {"site": "O2", "mean": -2.05, "tensor": [[-2.27, -0.95, -0.06], [-0.9, -2.46, -0.1], [0.04, -0.05, -1.43]]}, {"site": "O3", "mean": -2.05, "tensor": [[-1.47, -0.08, 0.03], [0.06, -1.37, 0.02], [0.12, 0.03, -3.32]]}]}, "structure": {"cell": {"a": 5.405, "b": 5.483, "c": 9.41, "beta": 125.07}, "sites": [["Na", "4e", 0.2406, 0.0409, 0.7498], ["Sn", "2a", 0, 0, 0], ["Te", "2d", 0.5, 0, 0.5], ["O", "4e", 0.1664, 0.1966, 0.4547], ["O", "4e", 0.2601, 0.7131, 0.4526], ["O", "4e", 0.3487, 0.0251, 0.2589]], "relaxed_in": "r²SCAN", "starting_structure": "a measured one from the Crystallography Open Database"}, "ground_state": {"method": "r²SCAN", "program": "dft", "energy_above_hull_meV_per_atom": 43, "magnetic_order": "none"}, "notes_on_the_results": {"notes": ["The remaining notes are on the crystal's structure and ground state.", "The crystal lies 43 meV per atom above another structure of this formula, one from our own calculations in space group R3."]}, "run_times": {"this_property": ["HSE06 single point (20 atoms, 24 k-points): 40 s on 16 vCPUs (Intel Xeon).", "HSE06 DFPT permittivity and Born charges with their ground state (20 atoms, 24 k-points, further k-points of its own for the field's response): 1.9 min on 16 vCPUs (Intel Xeon).", "Together these used 40 vCPU-minutes."]}}